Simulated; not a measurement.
{"material": "amorphous SiO₂/largely crystalline HfO₂ with an oxide layer of 75% W and 25% Yb", "family": "dipole layers between amorphous silica and largely crystalline hafnia", "design": {"dopant": "W", "codopant": "Yb", "share": 25}, "added_cations_1e14_per_cm2": {"W": 5.44, "Yb": 1.81}, "method": "Learned potentials made this structure. NEP89 quenched the two films, and PET-MAD relaxed them, and then, with every mass set to 25 u, melted the middle of the stack at 5000 K, held it at 3200 K for 4.5 ps, cooled it to 1400 K in 9 ps and then to 100 K, and relaxed it. r²SCAN in VASP at 420 eV (PAW, Γ point, dipole correction) then relaxed it for up to 12 steps, towards 0.12 eV/Å. Atoms tagged 0 stayed where the potentials put them, and those tagged 2 moved as one body. A threshold shift is the vacuum step of a blank, which is the same stack with a layer of HfO₂, less this stack's. The learned potential is poor for open 4f shells, so it melted Lu in place of Yb, and only the DFT relaxation tells the two apart. There Yb is trivalent, with its 4f electrons held in the core, so their levels are left out of the gap. Our DFT code has no PAW file of Eu, Gd or Yb with 4f in the core, so VASP calculated these cells. The undoped ones are our DFT code's.", "check_against_measurements": "This method missed its check: for six elements, differences between mean shifts were 0.32 V off, where 0.25 was allowed and predicting no change gives 0.44. That supports a large change's direction, and not its size. The other quantities are unchecked. No measured shift was compared for W. No measured shift was compared for Yb.", "limits": "There is no silicon channel, gate metal or fixed charge, and the layer was put at the interface by hand. The potentials have no explicit long-range electrostatics. PET-MAD's energies favour large dipoles more than r²SCAN's do, so it probably exaggerates differences between layers. The slab's free faces can set its gap. The melt's height is fixed by an assumed volume for each oxide, which the added thickness mostly repeats.", "note": "This is one small glass. Its step scatters from glass to glass by 0.6 to 1.2 V, depending on the layer, so only the mean of many is a prediction. A state's shares are of its weight inside VASP's PAW spheres, and another division would give other shares.", "zero_of_the_shifts": "The blank only adds HfO₂ to HfO₂, which should shift nothing, yet its vacuum step lies 0.26 ± 0.05 V from that of the stack with no layer, for an unknown cause. So the zero of these shifts is unsure by about that much, and those from the blank were mostly more negative than the measured ones. This layer's mean shift is negative from the blank and positive from the stack with no layer, so the calculation doesn't show which way it moves a threshold.", "threshold_shift_of_all_cells_V": {"mean": -0.183, "standard_error": 0.09, "cells": 126, "mean_from_the_stack_with_no_layer": 0.083}, "r2SCAN": {"vacuum_step_hafnia_less_silica_eV": -1.221, "slab_gap_eV": 3.127, "highest_filled_state_shares": {"Si": 0.0, "O": 0.94, "Hf": 0.06, "Yb": 0.0, "W": 0.0}, "lowest_empty_state_shares": {"Si": 0.0, "O": 0.23, "Hf": 0.09, "Yb": 0.03, "W": 0.65}, "threshold_shift_V": -1.181, "largest_force_left_eV_per_angstrom": 0.087, "dopants": {"W": {"effective_coordination_number": 4.5, "oxygen_bond_angstrom": 1.836, "share_of_its_oxygens_on_Si": 0.14, "share_of_its_oxygens_on_Hf": 0.54}, "Yb": {"effective_coordination_number": 4.95, "oxygen_bond_angstrom": 2.201, "share_of_its_oxygens_on_Si": 0.27, "share_of_its_oxygens_on_Hf": 0.27}}, "Si_O_Si_bridges": 45, "oxygens_on_one_Si": 6, "O_O_bonds": 0}, "structure_from_the_learned_potentials": {"cell_angstrom": [10.5, 10.5, 30.0], "elements": "Si O O O O O Si Si Si O O Si O O O O Si O Si O O Si Si O O O Si O O Si O O Si Si O Si O Si O O Si Si Si O O O O O Si O O O O O O O O O Si O O O Si O Si O Si O O O Si O Hf Hf Hf O O O O O O O O O O O O Hf Hf Hf O O Hf Hf Hf O Hf Hf O Hf Hf O O O O O Hf O O O Hf Hf O Hf O O O Hf O Hf O O O O O O O O Hf O O O O O O Hf Hf Hf O Hf O O O O O Yb O O O O O O W W O W O O O O O O W O W O O O Yb O O W O", "tags": "11100010111010010101100000010100011110001100100101010010101101101001010122221122211221111112112221212121112211112111221221111222221221212221112211111111111111111111111111111", "positions_angstrom": [[9.574, 5.809, 10.86], [9.169, 4.932, 9.559], [4.418, 10.06, 9.713], [1.648, 9.165, 5.433], [3.771, 7.743, 5.055], [7.476, 1.032, 5.696], [2.817, 2.405, 11.951], [8.667, 5.42, 8.109], [4.615, 4.013, 13.953], [1.831, 1.108, 12.084], [5.836, 3.967, 10.644], [5.131, 8.196, 5.842], [10.297, 9.776, 12.218], [7.151, 5.95, 7.989], [3.136, 3.356, 6.998], [4.169, 8.829, 12.073], [9.757, 3.975, 6.087], [6.248, 6.066, 16.93], [4.71, 3.02, 6.97], [3.842, 2.171, 10.708], [1.994, 4.402, 9.119], [0.182, 9.459, 6.049], [2.316, 7.725, 5.751], [6.136, 0.165, 7.718], [9.752, 8.157, 5.712], [8.655, 4.036, 7.275], [6.038, 0.501, 6.158], [1.992, 9.42, 10.715], [9.465, 2.635, 5.282], [2.035, 4.911, 10.661], [4.958, 1.707, 6.032], [1.26, 6.576, 5.332], [10.224, 6.617, 5.897], [3.54, 9.018, 10.573], [3.854, 2.808, 13.147], [5.288, 2.529, 10.068], [8.661, 10.05, 14.174], [5.891, 5.716, 7.0], [1.317, 1.88, 8.3], [0.708, 3.971, 6.804], [5.974, 10.347, 9.313], [5.224, 5.351, 11.278], [0.189, 0.71, 8.459], [9.818, 6.382, 7.468], [7.753, 8.597, 12.279], [0.458, 9.828, 7.625], [9.933, 0.17, 5.333], [6.291, 1.233, 10.163], [9.016, 1.282, 6.049], [1.824, 3.639, 11.63], [6.062, 6.858, 5.826], [0.049, 0.512, 10.044], [9.345, 1.273, 7.67], [4.539, 5.926, 7.892], [3.584, 7.643, 9.72], [2.402, 7.455, 7.361], [8.811, 7.242, 10.448], [9.585, 5.311, 5.159], [0.928, 10.482, 11.308], [3.603, 5.419, 11.02], [4.741, 8.423, 7.413], [6.845, 9.049, 9.842], [9.168, 8.958, 13.031], [5.104, 2.772, 8.515], [7.358, 7.867, 10.86], [5.697, 9.625, 5.336], [1.774, 3.389, 7.869], [0.746, 5.901, 10.91], [5.662, 4.224, 6.4], [5.487, 5.029, 12.896], [3.788, 7.325, 8.168], [6.174, 6.674, 10.989], [4.306, 4.442, 24.505], [7.806, 9.695, 24.523], [6.055, 1.778, 23.408], [7.806, 0.663, 23.131], [8.72, 2.385, 18.881], [1.172, 2.57, 19.283], [6.057, 8.4, 24.892], [4.307, 3.189, 22.92], [7.809, 8.444, 22.938], [4.901, 6.421, 18.87], [6.192, 2.127, 21.101], [6.053, 5.589, 24.938], [6.052, 0.344, 24.944], [8.284, 4.772, 19.361], [3.379, 5.005, 20.465], [10.409, 2.006, 17.785], [4.215, 6.964, 20.699], [1.062, 9.275, 17.634], [6.674, 0.731, 18.311], [4.306, 0.662, 23.123], [4.188, 7.009, 16.89], [9.721, 6.215, 19.134], [4.305, 9.696, 24.52], [0.805, 0.663, 23.124], [0.805, 4.444, 24.511], [4.474, 3.309, 20.819], [4.308, 8.442, 22.937], [8.452, 0.506, 19.651], [7.804, 4.442, 24.509], [8.574, 5.776, 14.978], [2.555, 0.346, 24.941], [7.677, 7.081, 19.109], [1.242, 3.156, 14.385], [1.697, 9.927, 19.76], [2.557, 7.032, 23.418], [9.552, 3.15, 24.884], [4.172, 0.471, 18.126], [9.745, 0.064, 18.227], [2.229, 4.361, 18.819], [0.708, 8.603, 20.848], [9.558, 8.402, 24.894], [7.823, 8.11, 20.872], [9.084, 1.78, 21.223], [1.542, 0.753, 17.452], [7.806, 5.918, 23.125], [9.555, 1.781, 23.412], [2.153, 9.288, 14.166], [9.557, 7.033, 23.419], [2.557, 5.591, 24.938], [2.373, 7.417, 21.277], [9.591, 7.051, 21.195], [6.052, 4.628, 20.402], [3.03, 1.811, 21.181], [2.557, 3.15, 24.876], [0.801, 3.19, 22.926], [9.557, 0.345, 24.945], [2.556, 1.779, 23.407], [7.805, 3.19, 22.923], [6.87, 9.675, 20.076], [9.555, 5.59, 24.938], [0.807, 5.915, 23.124], [9.364, 9.565, 20.805], [0.806, 8.441, 22.937], [7.829, 3.274, 20.717], [0.806, 9.697, 24.519], [6.056, 7.033, 23.417], [6.054, 3.148, 24.877], [2.589, 1.168, 19.325], [6.089, 7.181, 21.372], [0.954, 3.76, 17.068], [4.307, 5.915, 23.12], [2.556, 8.403, 24.891], [3.474, 4.974, 14.59], [7.619, 4.555, 13.636], [9.779, 6.117, 17.158], [5.639, 8.671, 17.343], [0.293, 7.939, 18.975], [8.874, 5.203, 12.153], [0.725, 5.187, 19.683], [9.643, 1.827, 15.847], [2.114, 3.995, 15.583], [10.062, 6.732, 15.446], [2.982, 5.404, 17.23], [3.838, 9.075, 13.934], [9.808, 7.695, 13.762], [5.802, 3.55, 14.922], [4.364, 7.661, 14.96], [3.352, 2.804, 16.104], [2.777, 8.297, 17.352], [1.026, 5.802, 15.125], [5.484, 9.809, 18.66], [3.825, 2.898, 18.909], [6.559, 5.436, 18.581], [10.463, 8.412, 16.174], [6.895, 1.185, 15.731], [4.6, 10.5, 14.543], [5.312, 2.244, 16.883], [4.45, 8.861, 19.846], [6.323, 3.749, 17.966], [8.352, 1.23, 14.797], [8.165, 2.455, 13.542]]}, "structure_after_r2SCAN": {"cell_angstrom": [10.5, 10.5, 30.0], "elements": "Si O O O O O Si Si Si O O Si O O O O Si O Si O O Si Si O O O Si O O Si O O Si Si O Si O Si O O Si Si Si O O O O O Si O O O O O O O O O Si O O O Si O Si O Si O O O Si O Hf Hf Hf O O O O O O O O O O O O Hf Hf Hf O O Hf Hf Hf O Hf Hf O Hf Hf O O O O O Hf O O O Hf Hf O Hf O O O Hf O Hf O O O O O O O O Hf O O O O O O Hf Hf Hf O Hf O O O O O Yb O O O O O O W W O W O O O O O O W O W O O O Yb O O W O", "tags": "11100010111010010101100000010100011110001100100101010010101101101001010122221122211221111112112221212121112211112111221221111222221221212221112211111111111111111111111111111", "positions_angstrom": [[9.484, 5.831, 10.884], [9.12, 4.942, 9.577], [4.349, 10.07, 9.717], [1.648, 9.165, 5.433], [3.771, 7.743, 5.055], [7.476, 1.032, 5.696], [2.74, 2.409, 11.946], [8.667, 5.42, 8.109], [4.406, 4.092, 13.973], [1.772, 1.103, 12.082], [5.751, 3.988, 10.673], [5.131, 8.196, 5.842], [10.184, 9.816, 12.21], [7.151, 5.95, 7.989], [3.136, 3.356, 6.998], [4.085, 8.779, 12.076], [9.757, 3.975, 6.087], [5.981, 6.284, 17.042], [4.71, 3.02, 6.97], [3.783, 2.194, 10.71], [1.94, 4.409, 9.117], [0.182, 9.459, 6.049], [2.316, 7.725, 5.751], [6.136, 0.165, 7.718], [9.752, 8.157, 5.712], [8.655, 4.036, 7.275], [6.038, 0.501, 6.158], [1.924, 9.404, 10.741], [9.465, 2.635, 5.282], [1.942, 4.916, 10.662], [4.958, 1.707, 6.032], [1.26, 6.576, 5.332], [10.224, 6.617, 5.897], [3.474, 9.015, 10.576], [3.736, 2.831, 13.169], [5.238, 2.541, 10.078], [8.486, 10.215, 14.126], [5.891, 5.716, 7.0], [1.317, 1.88, 8.3], [0.708, 3.971, 6.804], [5.913, 10.355, 9.313], [5.114, 5.376, 11.28], [0.189, 0.71, 8.459], [9.818, 6.382, 7.468], [7.655, 8.631, 12.282], [0.458, 9.828, 7.625], [9.933, 0.17, 5.333], [6.226, 1.233, 10.184], [9.016, 1.282, 6.049], [1.738, 3.632, 11.616], [6.062, 6.858, 5.826], [0.019, 0.516, 10.035], [9.345, 1.273, 7.67], [4.539, 5.926, 7.892], [3.555, 7.647, 9.712], [2.402, 7.455, 7.361], [8.723, 7.256, 10.447], [9.585, 5.311, 5.159], [0.857, 10.477, 11.321], [3.501, 5.44, 11.005], [4.741, 8.423, 7.413], [6.767, 9.047, 9.835], [9.035, 9.067, 13.058], [5.104, 2.772, 8.515], [7.274, 7.88, 10.87], [5.697, 9.625, 5.336], [1.774, 3.389, 7.869], [0.656, 5.902, 10.934], [5.662, 4.224, 6.4], [5.307, 5.083, 12.91], [3.788, 7.325, 8.168], [6.092, 6.685, 11.008], [3.979, 4.651, 24.57], [7.479, 9.903, 24.589], [5.728, 1.986, 23.474], [7.479, 0.871, 23.196], [8.48, 2.583, 18.959], [0.899, 2.774, 19.354], [5.73, 8.609, 24.958], [3.98, 3.398, 22.986], [7.482, 8.652, 23.003], [4.607, 6.648, 18.966], [5.856, 2.345, 21.195], [5.726, 5.798, 25.003], [5.725, 0.552, 25.01], [8.015, 4.98, 19.525], [3.089, 5.223, 20.516], [10.149, 2.194, 17.866], [3.902, 7.183, 20.793], [0.787, 9.47, 17.755], [6.415, 0.945, 18.372], [3.979, 0.87, 23.188], [3.909, 7.202, 17.009], [9.453, 6.412, 19.252], [3.978, 9.905, 24.586], [0.478, 0.872, 23.189], [0.478, 4.652, 24.576], [4.15, 3.531, 20.908], [3.981, 8.65, 23.002], [8.174, 0.711, 19.715], [7.477, 4.65, 24.574], [8.333, 5.968, 15.029], [2.228, 0.555, 25.006], [7.401, 7.288, 19.205], [1.004, 3.207, 14.467], [1.411, 10.136, 19.86], [2.23, 7.24, 23.483], [9.225, 3.359, 24.949], [3.897, 0.703, 18.199], [9.491, 0.259, 18.327], [1.959, 4.544, 18.857], [0.405, 8.825, 20.932], [9.232, 8.611, 24.959], [7.518, 8.325, 20.958], [8.751, 1.975, 21.309], [1.272, 0.945, 17.554], [7.479, 6.126, 23.19], [9.228, 1.989, 23.478], [1.972, 9.301, 14.077], [9.23, 7.242, 23.484], [2.23, 5.799, 25.004], [2.063, 7.639, 21.346], [9.281, 7.258, 21.28], [5.746, 4.838, 20.508], [2.71, 2.029, 21.265], [2.23, 3.359, 24.941], [0.474, 3.398, 22.992], [9.23, 0.554, 25.01], [2.229, 1.988, 23.472], [7.478, 3.399, 22.989], [6.593, 9.883, 20.148], [9.228, 5.799, 25.004], [0.48, 6.123, 23.19], [9.058, 9.762, 20.875], [0.479, 8.649, 23.002], [7.504, 3.462, 20.808], [0.479, 9.906, 24.585], [5.729, 7.241, 23.482], [5.727, 3.357, 24.943], [2.308, 1.377, 19.409], [5.776, 7.404, 21.448], [0.707, 3.913, 17.127], [3.98, 6.124, 23.185], [2.229, 8.611, 24.956], [3.201, 5.03, 14.508], [7.434, 4.724, 13.669], [9.485, 6.289, 17.274], [5.352, 8.872, 17.417], [-0.004, 8.143, 19.075], [8.751, 5.277, 12.19], [0.483, 5.41, 19.715], [9.318, 1.971, 15.958], [1.872, 4.134, 15.621], [9.831, 6.892, 15.563], [2.754, 5.563, 17.268], [3.672, 9.057, 13.924], [9.662, 7.846, 13.861], [5.573, 3.707, 15.004], [4.151, 7.693, 15.06], [3.137, 2.97, 16.196], [2.49, 8.473, 17.454], [0.793, 5.925, 15.238], [5.196, 10.021, 18.741], [3.532, 3.101, 19.011], [6.285, 5.668, 18.706], [10.236, 8.577, 16.285], [6.586, 1.286, 15.724], [4.431, 10.516, 14.462], [5.108, 2.453, 16.968], [4.164, 9.075, 19.932], [6.069, 3.96, 18.083], [8.086, 1.356, 14.835], [7.932, 2.62, 13.602]]}, "run_times": ["melt and quench of 2 cells with the learned potential PET-MAD, 64 runs (173 atoms): 2,274 to 6,916 s each on 4 vCPUs (AMD EPYC, Intel Xeon).", "r²SCAN relaxation in VASP, 128 runs (173 atoms): 1,358 to 14,206 s each on 16 vCPUs (AMD EPYC, Intel Xeon).", "HSE06 single point in VASP, 4 runs (173 atoms): 2,264 to 3,886 s each on 16 vCPUs (AMD EPYC, Intel Xeon)."]}